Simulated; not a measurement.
{"formula": "BaSn(IO3)6", "space_group": "R3", "property": "electric field gradients and quadrupole couplings", "method": {"name": "r²SCAN", "program": "dft", "known_error": "In our tests on 74 crystals, 83 quadrupole couplings of various elements lay typically 10% from the measured ones, and within 25% four times in five, though small ones can be far off."}, "notes": ["The gradients are for atoms at rest. Vzz is the tensor's principal value of largest size. A coupling is the size of eQVzz/h, for the isotope's tabulated quadrupole moment Q (Stone, IAEA, INDC(NDS)-0833, 2021). A site's number counts its element's sites in the structure's order.", "Spin–orbit coupling is left out, which can move the gradients at and beside Sn and I. In our tests it moved some heavy elements' by next to nothing, and Bi's in Bi₂Se₃ by over half.", "The remaining notes are on the crystal's structure and ground state.", "The gap in r²SCAN is typically 20 to 30% too narrow, by our tests."], "values": {"sites": {"Ba": {"Vzz_1e21_V_per_m2": 6.75, "asymmetry": 0.0, "isotope": "137Ba", "quadrupole_coupling_size_MHz": 38.5, "highest_NQR_line_MHz": 19.3}, "Sn": {"Vzz_1e21_V_per_m2": -0.25, "asymmetry": 0.0}, "I1": {"Vzz_1e21_V_per_m2": -56.5, "asymmetry": 0.37, "Vzz_axis": "at 53° to its shortest bond (to O)", "isotope": "127I", "quadrupole_coupling_size_MHz": 940, "highest_NQR_line_MHz": 275}, "I2": {"Vzz_1e21_V_per_m2": -58.3, "asymmetry": 0.37, "Vzz_axis": "at right angles to c", "isotope": "127I", "quadrupole_coupling_size_MHz": 970, "highest_NQR_line_MHz": 284}, "O1": {"Vzz_1e21_V_per_m2": 13.8, "asymmetry": 0.1, "isotope": "17O", "quadrupole_coupling_size_MHz": 8.55, "highest_NQR_line_MHz": 2.56}, "O2": {"Vzz_1e21_V_per_m2": 15.7, "asymmetry": 0.14, "isotope": "17O", "quadrupole_coupling_size_MHz": 9.69, "highest_NQR_line_MHz": 2.9}, "O3": {"Vzz_1e21_V_per_m2": 14.0, "asymmetry": 0.54, "isotope": "17O", "quadrupole_coupling_size_MHz": 8.64, "highest_NQR_line_MHz": 2.46}, "O4": {"Vzz_1e21_V_per_m2": 13.8, "asymmetry": 0.15, "isotope": "17O", "quadrupole_coupling_size_MHz": 8.55, "highest_NQR_line_MHz": 2.55}, "O5": {"Vzz_1e21_V_per_m2": 13.4, "asymmetry": 0.46, "isotope": "17O", "quadrupole_coupling_size_MHz": 8.31, "highest_NQR_line_MHz": 2.4}, "O6": {"Vzz_1e21_V_per_m2": 15.2, "asymmetry": 0.25, "isotope": "17O", "quadrupole_coupling_size_MHz": 9.41, "highest_NQR_line_MHz": 2.79}}}, "structure": {"cell": {"a": 11.388, "c": 11.237}, "sites": [["Ba", "3a", 0, 0, -0.0122], ["Sn", "3a", 0, 0, 0.3401], ["I", "9b", 0.0132, 0.6107, 0.1088], ["I", "9b", 0.0665, 0.3507, 0.8843], ["O", "9b", 0.0506, 0.4788, 0.6884], ["O", "9b", 0.0655, 0.5183, 0.446], ["O", "9b", 0.09, 0.1676, 0.4449], ["O", "9b", 0.1378, 0.7605, 0.3], ["O", "9b", 0.1573, 0.0618, 0.2179], ["O", "9b", 0.1944, 0.7833, 0.546]], "relaxed_in": "r²SCAN", "starting_structure": "a guess, made by putting other elements into another crystal's structure, and relaxing or resizing it with learned potentials"}, "ground_state": {"method": "r²SCAN", "program": "dft", "energy_above_hull_meV_per_atom": 0, "magnetic_order": "none"}, "notes_on_the_results": {"notes": ["By Löwdin's projections, I1's p orbital along the axis of Vzz holds 1.14 electrons, and the two across it 0.84 each on average; I2's p orbital along the axis of Vzz holds 1.14 electrons, and the two across it 0.84 each on average. These counts move charge from anions to cations, so they compare only between sites with like neighbours, and to about 0.03 electron. In our tests such counts followed large changes of a gradient, but not always those of about 10%."]}, "run_times": {"this_property": ["r²SCAN single point with electric field gradients (26 atoms, 100 k-points): 28 s on 16 vCPUs (Intel Xeon).", "r²SCAN single point (26 atoms, 100 k-points): 34 s on 16 vCPUs (Intel Xeon).", "Together these used 17 vCPU-minutes."]}}